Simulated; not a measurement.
{"formula": "Sr6Sb2N", "space_group": "P2_1/c", "property": "electric field gradients and quadrupole couplings", "method": {"name": "r²SCAN+rVV10", "program": "dft", "known_error": "In our tests on 74 crystals, 83 quadrupole couplings of various elements lay typically 10% from the measured ones, and within 25% four times in five, though small ones can be far off."}, "notes": ["The gradients are for atoms at rest. Vzz is the tensor's principal value of largest size. A coupling is the size of eQVzz/h, for the isotope's tabulated quadrupole moment Q (Stone, IAEA, INDC(NDS)-0833, 2021). A site's number counts its element's sites in the structure's order.", "Spin–orbit coupling is left out, which can move the gradients at and beside Sb. In our tests it moved some heavy elements' by next to nothing, and Bi's in Bi₂Se₃ by over half."], "caution": "Some of these results are doubtful; see the notes after them.", "values": {"sites": {"Sr1": {"Vzz_1e21_V_per_m2": -11.1, "asymmetry": 0.04, "isotope": "87Sr", "quadrupole_coupling_size_MHz": 81.7, "highest_NQR_line_MHz": 13.6}, "Sr2": {"Vzz_1e21_V_per_m2": -10.9, "asymmetry": 0.06, "isotope": "87Sr", "quadrupole_coupling_size_MHz": 80.4, "highest_NQR_line_MHz": 13.4}, "Sr3": {"Vzz_1e21_V_per_m2": -10.9, "asymmetry": 0.06, "isotope": "87Sr", "quadrupole_coupling_size_MHz": 80.5, "highest_NQR_line_MHz": 13.4}, "Sb": {"Vzz_1e21_V_per_m2": 5.78, "asymmetry": 0.68, "Vzz_axis": "at 84° to its shortest bond (to Sr)", "isotope": "121Sb", "quadrupole_coupling_size_MHz": 75.9, "highest_NQR_line_MHz": 21.2}, "N": {"Vzz_1e21_V_per_m2": 0.15, "asymmetry": 0.17, "isotope": "14N", "quadrupole_coupling_size_MHz": 0.074, "highest_NQR_line_MHz": 0.059}}}, "structure": {"cell": {"a": 7.407, "b": 7.408, "c": 12.926, "beta": 124.9}, "sites": [["Sr", "4e", 0.2147, 0.0011, 0.2409], ["Sr", "4e", 0.2222, 0.7268, 0.0129], ["Sr", "4e", 0.2867, 0.2095, 0.0139], ["Sb", "4e", 0.2526, 0.0131, 0.7497], ["N", "2a", 0, 0, 0]], "relaxed_in": "r²SCAN+rVV10", "starting_structure": "a calculated one from the Alexandria database"}, "ground_state": {"method": "r²SCAN+rVV10", "program": "dft", "energy_above_hull_meV_per_atom": 105, "magnetic_order": "none"}, "notes_on_the_results": {"notes": ["By Löwdin's projections, Sb's p orbital along the axis of Vzz holds 1.27 electrons, and the two across it 1.31 each on average. These counts move charge from anions to cations, so they compare only between sites with like neighbours, and to about 0.03 electron. In our tests an imbalance of under 0.2 electron followed the gradient poorly.", "At Sr1, Sr2, Sr3 and N, a coarser mesh of k-points may change the gradient by up to a quarter, or by 0.04 × 10²¹ V/m² where it is small.", "The remaining notes are on the crystal's structure and ground state.", "Started from a learned potential's guess instead, DFT relaxes the crystal into another form, with space group P2_1/c and 34.97 Å³ per atom, which is 12 meV per atom lower, and which the energy above the hull doesn't count."]}, "run_times": {"this_property": ["r²SCAN+rVV10 single point with electric field gradients, 2 runs (18 atoms): 14 s (150 k-points) and 66 s (350 k-points) on 16 vCPUs.", "r²SCAN+rVV10 single point (18 atoms, 150 k-points): 31 s on 16 vCPUs (Intel Xeon).", "Together these used 30 vCPU-minutes."]}}